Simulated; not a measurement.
{"formula": "Ba2AlUO6", "space_group": "Fm-3m", "property": "band gap", "method": {"name": "HSE06, without phonons or spin–orbit coupling", "program": "dft", "known_error": "We have no test on such magnets, and in our tests on four magnetic dioxides of actinides HSE06 missed the measured gap by 0.3 eV on average."}, "notes": ["Whether the gap is direct is judged in the zone of the magnetic cell, which is twice as large as the crystal's primitive cell and folds its bands.", "Spin–orbit coupling, which is left out, splits a partly filled f shell, and may change this gap markedly.", "The remaining notes are on the crystal's structure and ground state.", "The ground state's moments on uranium are the spins alone, without the orbital moments that spin–orbit coupling brings. The real moments on uranium, and their order, may be quite different, or they may vanish.", "r²SCAN+U can choose the wrong magnetic order, or give one to a crystal that really has none."], "values": {"band_gap_eV": 4.18, "gap_type": "direct", "least_direct_gap_eV": 4.18, "band_gap_with_spin_orbit_eV": null, "sizes_of_the_largest_moments_within_atomic_spheres_μB": {"U": 0.88}}, "structure": {"cell": {"a": 8.235}, "sites": [["Ba", "8c", 0.25, 0.25, 0.25], ["Al", "4a", 0, 0, 0], ["U", "4b", 0.5, 0.5, 0.5], ["O", "24e", 0.2378, 0, 0]], "relaxed_in": "r²SCAN+U (U = 1 eV on uranium)", "starting_structure": "a calculated one from the Alexandria database"}, "ground_state": {"method": "r²SCAN+U", "program": "dft", "energy_above_hull_meV_per_atom": 0, "band_gap_eV": 2.85, "band_gap_with_spin_orbit_eV": 2.57, "magnetic_order": "antiferromagnetic"}, "notes_on_the_results": {"notes": ["HSE06 with spin–orbit coupling isn't set up here for magnets. The change that the coupling makes in r²SCAN+U would leave a gap of 3.90 eV, but what it does to this partly filled shell there needn't hold in HSE06."]}, "run_times": {"this_property": ["HSE06 single point with band energies, 2 runs (20 atoms, 36 k-points, bands at 4 k-points, spin-polarised): 3.0 to 3.8 min each on 16 vCPUs (Intel Xeon).", "PBEsol+U single point, 2 runs (20 atoms, 16 k-points, spin-polarised): 14 to 21 s each on 4 vCPUs (Intel Xeon).", "PBEsol+U search for the lowest filling of the orbitals (20 atoms, 16 k-points, spin-polarised, light settings): 15 s on 4 vCPUs (Intel Xeon).", "Together these used 1.9 vCPU-hours."]}}